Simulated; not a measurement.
{"formula": "Ag5AuZn2", "space_group": "Pbam", "property": "relaxed structure and formation energy", "method": {"name": "r²SCAN", "program": "dft", "known_error": "On alloys and other crystals with few anions or none in our tests, it missed measured formation enthalpies by 0.05 eV per atom and volumes by 1.5% on average. Its competing phases and elements may have used any of our builds. Put on one zero, their energies agreed within 0.13 meV per atom in nine of ten, but about one magnetic run in fifty ended in another state."}, "notes": ["A learned potential took the relaxation's first steps, and DFT finished it. No distortion of lower symmetry was looked for, except any that an order of spins or orbitals brings, so the crystal may be unstable against one.", "The values with spin–orbit coupling rest on a further run, with no atom moved. All the others leave it out.", "The hull is built from a list of measured and predicted phases of these elements, in the same method. Most of those were relaxed by a learned potential and then loosely by DFT, which in a few left the potential's cell as it was.", "In our tests the cohesive energies of 22 transition metals missed by 0.4 eV per atom on average, and a compound carries its elements' errors in proportion.", "The states at the Fermi level are averaged over about 0.1 eV.", "A label such as Ag1 counts that element's sites, in the structure's order.", "The formation energy is relative to fcc Ag, fcc Au and hcp Zn.", "Our list of phases has no other structure of this formula, so none was compared."], "structure": {"cell": {"a": 5.729, "b": 11.467, "c": 4.017}, "sites": [["Ag", "2a", 0, 0, 0], ["Ag", "4g", 0.0189, 0.249, 0], ["Ag", "4h", 0.235, 0.8717, 0.5], ["Au", "2c", 0, 0.5, 0], ["Zn", "4h", 0.2326, 0.6209, 0.5]], "relaxed_in": "r²SCAN", "before_relaxation": {"source": "a calculated one from the Alexandria database", "space_group": "Pbam", "cell": {"a": 5.819, "b": 11.643, "c": 4.033}, "sites": [["Ag", "2a", 0, 0, 0], ["Ag", "4g", 0.0157, 0.2488, 0], ["Ag", "4h", 0.2387, 0.8727, 0.5], ["Au", "2c", 0, 0.5, 0], ["Zn", "4h", 0.237, 0.6222, 0.5]]}}, "values": {"formation_energy_eV_per_atom": -0.055, "energy_above_hull_meV_per_atom": 24, "cohesive_energy_eV_per_atom": 2.64, "band_gap_eV": 0.0, "states_at_fermi_level_per_eV_per_atom": 0.24, "unenhanced_sommerfeld_coefficient_mJ_per_K2_per_mol_of_atoms": 0.57, "density_g_per_cm3": 10.91, "volume_Å3_per_atom": 16.49, "magnetic_order": "none", "formation_energy_with_spin_orbit_eV_per_atom": -0.057, "band_gap_with_spin_orbit_eV": 0.0, "states_at_fermi_level_with_spin_orbit_per_eV_per_atom": 0.24, "dimensions_of_bonding": 3, "is_polar": false, "nearest_neighbours_Å": {"Au–Zn": 2.78, "Ag–Ag": 2.83}, "neighbours": {"Ag1": "6 Ag (4 at 2.83 and 2 at 2.86 Å), 2 Au at 2.86 Å and 4 Zn at 2.88 Å [cuboctahedron]", "Ag2": "7 Ag (2 at 2.83, 2 at 2.84 and 3 at 2.86 Å), 4 Zn (2 at 2.87 and 2 at 2.89 Å) and 1 Au at 2.88 Å [cuboctahedron]", "Ag3": "6 Ag (4 at 2.83 and 2 at 2.84 Å), 4 Zn (1 at 2.85, 1 at 2.86 and 2 at 2.88 Å) and 2 Au at 2.92 Å [cuboctahedron]", "Au": "4 Zn at 2.78 Å and 8 Ag (2 at 2.86, 2 at 2.88 and 4 at 2.92 Å) [cuboctahedron]", "Zn": "2 Au at 2.78 Å and 10 Ag at 2.85 to 2.89 Å [cuboctahedron]"}, "shortest_distances_of_other_pairs_Å": {"Zn–Zn": 3.85}, "lowest_mixture_of_other_formulas": [{"formula": "AgAuZn2", "space_group": "Fm-3m", "share_of_atoms": 0.5, "formation_energy_eV_per_atom": -0.158, "structure_is_from": "the Materials Project"}, {"formula": "Ag", "share_of_atoms": 0.5}], "energy_above_that_mixture_meV_per_atom": 24}, "notes_on_the_results": {"notes": ["The relaxed crystal is itself among the listed phases, one from Alexandria.", "No lower state came from starting with parallel spins."]}, "run_times": {"relaxation_and_ground_state": ["The learned potential PET-MAD, first guess at the structure, which DFT may not use (16 atoms): 11 s on 4 vCPUs (Intel Xeon).", "r²SCAN single point, 2 runs (16 atoms): 16 s (150 k-points, light settings) and 25 s (32 k-points, spin-polarised) on 4 vCPUs (Intel Xeon).", "r²SCAN single point, 3 runs (16 atoms): from 7 s (150 k-points, spin-polarised, light settings) to 16 s (324 k-points) on 16 vCPUs, summing to 31 s.", "r²SCAN relaxation, 2 runs (16 atoms): 13 s (140 k-points, 7 steps) and 13 s (324 k-points, 4 steps) on 16 vCPUs (AMD EPYC).", "r²SCAN single point with band energies (16 atoms, 180 k-points, bands at 170 k-points): 17 s on 16 vCPUs (AMD EPYC).", "r²SCAN single point with density of states (16 atoms, 72 k-points, 576-point k-mesh for the density of states): 28 s on 16 vCPUs (Intel Xeon).", "r²SCAN+SOC single point with density of states (16 atoms, 72 k-points, 576-point k-mesh for the density of states): 78 s on 16 vCPUs (Intel Xeon).", "Together these used 51 vCPU-minutes."]}}